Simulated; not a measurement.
{"series": "H that takes the H off one passivated site (at H126, a dangling bond on Si, backed by three Si) in a stack of Al₂O₃ on Si(001), by that H", "what_changes": "that H", "about": "These values are gathered from the members' own records, and the series may have further members that aren't given here. A pair of members is compared in the methods that have both. The methods disagree on it if two put it in opposite orders, each by more than any stated margin, and it's otherwise too close to tell if one is within that margin. Signs are counted likewise. A percentage is null where the mean size is within the margin. Agreement between methods doesn't show that they're right.", "quantities": [{"quantity": "the barrier from the start, in eV", "methods_and_checks": ["Plane-wave PAW DFT, with waves that fade out about a cutoff of 510 eV and end at 561, the one k-point (¼, ¼, ¼) and 0.01 eV of Gaussian smearing. A learned potential proposed each route, and r²SCAN and HSE06 each relaxed its ends and its elastic band, unless a member's note says otherwise. The other hybrids are single points on HSE06's path, and the other functionals on r²SCAN's. Each member has its own lowest route, so the partner atoms can differ, as well as what the series changes. A route has a start and an end. Each is this route's own local minimum, with the reactants or the products side by side, and their lowest form can lie well under it. A site alone was relaxed once from the clean stack's structure, with no search for lower forms. Against 10 measured activation energies of H₂'s reaction with dangling bonds and of the H's loss, with zero-point terms, HSE06 was 0.35 eV off on average (16% of their size). That missed our marks, but beat predicting no change between like cases. The others' mean misses were: HISS 0.36 eV (17%), r²SCAN 0.39 eV (18%). At the Si and Ge of a channel, its barriers counted from H₂ in the gas were on average 0.33 eV too low (21%), and its energies to free an H atom 0.48 eV too high (18%). Some of the measured barriers count from H₂ dissolved in the oxide, which could move that first error by 0.1 eV (6%) either way. Those are all in Si, SiGe, SiC or SiO₂, and no other material's, passivant's or step's energy was checked. For Al₂O₃ on Si(001), the HSE06 barrier for holes from Si into amorphous Al₂O₃, as a mean over its interfaces, is 0.44 eV (14%) under the median of 4 laboratories' measurements, which span 0.8 eV. For Al₂O₃ on Si(001), the HSE06 barrier for electrons from the valence edge of Si into amorphous Al₂O₃, as a mean over its interfaces, is 0.74 eV (22%) under the median of 2 laboratories' measurements. On Al₂O₃ on Si(001): The disorder of so small a cell leaves a built-in field of about 0.7 V/nm in the film, in HSE06, which shifts its levels with depth."], "members": [{"member": "H in a bond of the channel, with the charge +1", "note": "The step is Si–H + H in a bond of the channel → bare Si + H₂, in a cell of charge +1.", "HSE06": 0.84, "HISS": 0.97, "r²SCAN": 0.83}, {"member": "H in a bond of the channel, with the charge −1", "note": "The step is Si–H + H in a bond of the channel → bare Si + H₂, in a cell of charge −1. In HSE06 and r²SCAN H257 starts on Si1 alone, and not midway in a bond.", "HSE06": 1.12, "HISS": 1.28, "r²SCAN": 1.03}, {"member": "a proton on an anion", "note": "The step is Si–H + H on an anion → bare Si + H₂, in a cell of charge +1.", "HSE06": 1.99, "HISS": 2.16, "r²SCAN": 1.83}], "agreement": {"margin": 0.05, "all methods": {"on_each_member's_sign": {"agree": 3, "disagree": 0}, "on_each_pair's_order": {"agree": 3, "disagree": 0}}, "HISS against HSE06": {"on_each_member's_sign": {"agree": 3, "disagree": 0}, "on_each_pair's_order": {"agree": 3, "disagree": 0}, "mean_difference": 0.153, "mean_absolute_difference_as_percent_of_the_mean_size": 11.6, "mean_absolute_difference_in_changes_between_members_as_percent_of_their_mean_size": 3.5}, "r²SCAN against HSE06": {"on_each_member's_sign": {"agree": 3, "disagree": 0}, "on_each_pair's_order": {"agree": 3, "disagree": 0}, "mean_difference": -0.0867, "mean_absolute_difference_as_percent_of_the_mean_size": 6.6, "mean_absolute_difference_in_changes_between_members_as_percent_of_their_mean_size": 13.0}}}, {"quantity": "the reverse barrier, in eV", "methods_and_checks": ["Plane-wave PAW DFT, with waves that fade out about a cutoff of 510 eV and end at 561, the one k-point (¼, ¼, ¼) and 0.01 eV of Gaussian smearing. A learned potential proposed each route, and r²SCAN and HSE06 each relaxed its ends and its elastic band, unless a member's note says otherwise. The other hybrids are single points on HSE06's path, and the other functionals on r²SCAN's. Each member has its own lowest route, so the partner atoms can differ, as well as what the series changes. A route has a start and an end. Each is this route's own local minimum, with the reactants or the products side by side, and their lowest form can lie well under it. A site alone was relaxed once from the clean stack's structure, with no search for lower forms. Against 10 measured activation energies of H₂'s reaction with dangling bonds and of the H's loss, with zero-point terms, HSE06 was 0.35 eV off on average (16% of their size). That missed our marks, but beat predicting no change between like cases. The others' mean misses were: HISS 0.36 eV (17%), r²SCAN 0.39 eV (18%). At the Si and Ge of a channel, its barriers counted from H₂ in the gas were on average 0.33 eV too low (21%), and its energies to free an H atom 0.48 eV too high (18%). Some of the measured barriers count from H₂ dissolved in the oxide, which could move that first error by 0.1 eV (6%) either way. Those are all in Si, SiGe, SiC or SiO₂, and no other material's, passivant's or step's energy was checked. For Al₂O₃ on Si(001), the HSE06 barrier for holes from Si into amorphous Al₂O₃, as a mean over its interfaces, is 0.44 eV (14%) under the median of 4 laboratories' measurements, which span 0.8 eV. For Al₂O₃ on Si(001), the HSE06 barrier for electrons from the valence edge of Si into amorphous Al₂O₃, as a mean over its interfaces, is 0.74 eV (22%) under the median of 2 laboratories' measurements. On Al₂O₃ on Si(001): The disorder of so small a cell leaves a built-in field of about 0.7 V/nm in the film, in HSE06, which shifts its levels with depth."], "members": [{"member": "H in a bond of the channel, with the charge +1", "note": "The step is Si–H + H in a bond of the channel → bare Si + H₂, in a cell of charge +1.", "HSE06": 0.52, "HISS": 0.57, "r²SCAN": 0.52}, {"member": "H in a bond of the channel, with the charge −1", "note": "The step is Si–H + H in a bond of the channel → bare Si + H₂, in a cell of charge −1. In HSE06 and r²SCAN H257 starts on Si1 alone, and not midway in a bond.", "HSE06": 1.02, "HISS": 1.11, "r²SCAN": 1.04}, {"member": "a proton on an anion", "note": "The step is Si–H + H on an anion → bare Si + H₂, in a cell of charge +1.", "HSE06": 0.27, "HISS": 0.34, "r²SCAN": 0.22}], "agreement": {"margin": 0.05, "all methods": {"on_each_member's_sign": {"agree": 3, "disagree": 0}, "on_each_pair's_order": {"agree": 3, "disagree": 0}}, "HISS against HSE06": {"on_each_member's_sign": {"agree": 3, "disagree": 0}, "on_each_pair's_order": {"agree": 3, "disagree": 0}, "mean_difference": 0.07, "mean_absolute_difference_as_percent_of_the_mean_size": 11.6, "mean_absolute_difference_in_changes_between_members_as_percent_of_their_mean_size": 5.3}, "r²SCAN against HSE06": {"on_each_member's_sign": {"agree": 3, "disagree": 0}, "on_each_pair's_order": {"agree": 3, "disagree": 0}, "mean_difference": -0.01, "mean_absolute_difference_as_percent_of_the_mean_size": 3.9, "mean_absolute_difference_in_changes_between_members_as_percent_of_their_mean_size": 9.3}}}, {"quantity": "the reaction energy, in eV", "methods_and_checks": ["Plane-wave PAW DFT, with waves that fade out about a cutoff of 510 eV and end at 561, the one k-point (¼, ¼, ¼) and 0.01 eV of Gaussian smearing. A learned potential proposed each route, and r²SCAN and HSE06 each relaxed its ends and its elastic band, unless a member's note says otherwise. The other hybrids are single points on HSE06's path, and the other functionals on r²SCAN's. Each member has its own lowest route, so the partner atoms can differ, as well as what the series changes. A route has a start and an end. Each is this route's own local minimum, with the reactants or the products side by side, and their lowest form can lie well under it. A site alone was relaxed once from the clean stack's structure, with no search for lower forms. Against 10 measured activation energies of H₂'s reaction with dangling bonds and of the H's loss, with zero-point terms, HSE06 was 0.35 eV off on average (16% of their size). That missed our marks, but beat predicting no change between like cases. The others' mean misses were: HISS 0.36 eV (17%), r²SCAN 0.39 eV (18%). At the Si and Ge of a channel, its barriers counted from H₂ in the gas were on average 0.33 eV too low (21%), and its energies to free an H atom 0.48 eV too high (18%). Some of the measured barriers count from H₂ dissolved in the oxide, which could move that first error by 0.1 eV (6%) either way. Those are all in Si, SiGe, SiC or SiO₂, and no other material's, passivant's or step's energy was checked. For Al₂O₃ on Si(001), the HSE06 barrier for holes from Si into amorphous Al₂O₃, as a mean over its interfaces, is 0.44 eV (14%) under the median of 4 laboratories' measurements, which span 0.8 eV. For Al₂O₃ on Si(001), the HSE06 barrier for electrons from the valence edge of Si into amorphous Al₂O₃, as a mean over its interfaces, is 0.74 eV (22%) under the median of 2 laboratories' measurements. On Al₂O₃ on Si(001): The disorder of so small a cell leaves a built-in field of about 0.7 V/nm in the film, in HSE06, which shifts its levels with depth."], "members": [{"member": "H in a bond of the channel, with the charge +1", "note": "The step is Si–H + H in a bond of the channel → bare Si + H₂, in a cell of charge +1.", "HSE06": 0.32, "HISS": 0.4, "r²SCAN": 0.31}, {"member": "H in a bond of the channel, with the charge −1", "note": "The step is Si–H + H in a bond of the channel → bare Si + H₂, in a cell of charge −1. In HSE06 and r²SCAN H257 starts on Si1 alone, and not midway in a bond.", "HSE06": 0.11, "HISS": 0.17, "r²SCAN": -0.01}, {"member": "a proton on an anion", "note": "The step is Si–H + H on an anion → bare Si + H₂, in a cell of charge +1.", "HSE06": 1.72, "HISS": 1.82, "r²SCAN": 1.61}], "agreement": {"margin": 0.05, "all methods": {"on_each_member's_sign": {"agree": 2, "disagree": 0, "too_close_to_tell": 1}, "on_each_pair's_order": {"agree": 3, "disagree": 0}}, "HISS against HSE06": {"on_each_member's_sign": {"agree": 3, "disagree": 0}, "on_each_pair's_order": {"agree": 3, "disagree": 0}, "mean_difference": 0.08, "mean_absolute_difference_as_percent_of_the_mean_size": 11.2, "mean_absolute_difference_in_changes_between_members_as_percent_of_their_mean_size": 2.5}, "r²SCAN against HSE06": {"on_each_member's_sign": {"agree": 2, "disagree": 0, "too_close_to_tell": 1}, "on_each_pair's_order": {"agree": 3, "disagree": 0}, "mean_difference": -0.08, "mean_absolute_difference_as_percent_of_the_mean_size": 11.2, "mean_absolute_difference_in_changes_between_members_as_percent_of_their_mean_size": 6.8}}}]}